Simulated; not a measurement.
{"step": "HF* → F* + H*", "face": "Ir(100)", "about": "Part of a network of reactions for the thermal atomic layer deposition of Ir on itself. The slab was cut from the crystal at rev-vdW-DF2's lattice (a = 3.859 Å), and is 7.7 Å thick, with its lowest 60% of atoms held. In rev-vdW-DF2 its surface energy is 22% above that of the lowest face that was tried, (111). In rev-vdW-DF2's tests of this slab with Cl, CO and an adatom, a finer k-mesh than the energies' moved an energy of adsorption by up to 0.009 eV (0.5%), a wider cell (where the site was the same) by 0.02 eV (0.9%), and more held layers by 0.06 eV (3.3%), where the percentages are of those energies' mean size. This face is as it was cut. A real clean Ir(100) takes on a denser, nearly hexagonal top layer, which many adsorbates undo, and which wasn't calculated.", "method": "Plane-wave PAW DFT in our DFT code. rev-vdW-DF2 made the structures and vibrations, from starts that learned potentials proposed, and r²SCAN+rVV10, optB88-vdW and RPBE are single points on those structures. optB88-vdW is close kin to rev-vdW-DF2, so their agreement shows little, and RPBE has no dispersion, so it binds large fragments too weakly. A star marks what is adsorbed. Each fragment is alone in its cell on a clean face, where a film that grows is crowded and rough. Energies are electronic, with no zero-point energy unless they say so. The slab is Ir80, with its lowest 48 atoms held, in a cell of 1.19 nm² by 22.5 Å, with a dipole correction. Its k-mesh is 2×2 shifted for structures and 3×3 shifted for energies, which are extrapolated from a Gaussian smearing of 0.2 eV. Each energy had a search for lower electronic states. rev-vdW-DF2's also tested for a magnet, and the other methods have spin only where it found one. Wavenumbers are with the slab held still, so by the reduced mass the stretch of a bond to one of its atoms is too low, by up to about half where that atom is much the lighter. Reactants and products are each at their lowest found, and apart, from runs that aren't among those timed here. Free molecules and solids were relaxed in rev-vdW-DF2 too, in cells and meshes of their own, and each method has one cutoff for them and the slab. Atoms count as bonded within 1.22 times the sum of their covalent radii plus 0.1 Å, and hollows of different stacking aren't told apart.", "search": "The learned potential PET-MAD began 18 scans and 40 guesses with the bonds half made, and refined the lowest, which it also tried at 24 other places. Another learned potential climbed from 32 copies of the lowest tops. DFT tried 4 of the lowest paths, and a lower one may exist. Moves between sites and conformers are taken to be faster than the step. One calculator jumped between all these structures, which is the likely cause of any warning on its trajectory's energy.", "known_errors": ["Against 15 barriers of small molecules on Ru, Rh, Ir and NiAl, derived from measurements (three are those of functionals that match molecular beams, one of them RPBE), the mean absolute error was 0.41 eV (46% of the mean size) in rev-vdW-DF2, 0.50 (55%) in r²SCAN+rVV10, 0.35 (39%) in optB88-vdW and 0.16 (18%) in RPBE. On average rev-vdW-DF2 put the 7 from the gas 0.56 eV (77%) too low, the 5 splittings on the surface 0.29 eV (31%) too low and the 3 recombinations 0.28 eV (22%) too high. In rev-vdW-DF2, 29 differences between them of over 0.2 eV (0.87 on average) were 58% off, and 86% had the right sign. So rev-vdW-DF2 missed our pass mark (0.2 eV and 25%, with differences under 50% off and 85% right in sign). RPBE met it. Trends between faces are barely tested. No measured case had a halogen, a precursor or a large ligand, or was on Mo or a silicide.", "A random 162 steps were searched again on PET-MAD alone, about three times as hard and from another seed. In rev-vdW-DF2 its top was over 0.1 eV lower (about 14% of a typical barrier) in 24, and that much higher in 11. Only 10 of the lower ones were converged saddles that lead to the products, and those were at most 0.5 eV lower.", "As a test of the program alone, VASP made r²SCAN+rVV10 single points on the same structures for 1099 steps of smaller fragments without spin. Its barriers differed from our DFT code's by a mean 0.004 eV (0.6% of their mean size), and by at most 0.03."], "outcome": "The top is a saddle that was converged on DFT's forces, with a negative curvature along its mode. DFT relaxations from its two sides gave the structures before and after it. Those could stop at 0.05 eV/Å, so either may be a shelf and no true minimum.", "top_above_the_reactants_eV": {"rev-vdW-DF2": 0.44, "r²SCAN+rVV10": 0.4, "optB88-vdW": 0.45, "RPBE": 0.67, "range": "0.27 eV, 55% of their mean size (0.05 eV without RPBE)"}, "top_above_the_free_molecule_eV": {"rev-vdW-DF2": 0.25, "r²SCAN+rVV10": 0.16, "optB88-vdW": 0.25, "RPBE": 0.63, "range": "0.47 eV, 146% of their mean size (0.09 eV without RPBE)", "signs": "agree"}, "reaction_energy_eV": {"rev-vdW-DF2": -0.46, "r²SCAN+rVV10": -0.71, "optB88-vdW": -0.47, "RPBE": -0.15, "range": "0.56 eV, 125% of their mean size (0.25 eV without RPBE)", "signs": "agree"}, "rates": {"about": "By transition-state theory, at kT/h over the highest in free energy of the top and the two sides, with no tunnelling, diffusion or count of equivalent paths. Where two fragments meet, a constant is per site, and is to be multiplied by both coverages. The adsorbate's atoms vibrate harmonically on a rigid slab, with imaginary modes and those under 50 cm⁻¹ raised to that, which understates the entropy of what is loosely bound.", "°C": [200, 300, 400], "forward": {"rev-vdW-DF2_zero_point_change_to_the_top_eV": -0.11, "rev-vdW-DF2_prefactor_over_the_top_at_300_°C_per_s": "4.3e+10", "log10_rate_constant_per_s": {"rev-vdW-DF2": [7.2, 7.7, 8.1], "r²SCAN+rVV10": [7.5, 8.0, 8.4], "optB88-vdW": [7.0, 7.6, 8.0], "RPBE": [4.7, 5.7, 6.4], "range": [2.8, 2.3, 2.0], "range_without_RPBE": [0.5, 0.4, 0.4]}}, "backward": {"rev-vdW-DF2_zero_point_change_to_the_top_eV": -0.07, "rev-vdW-DF2_prefactor_over_the_top_at_300_°C_per_s": "1.5e+13", "log10_rate_constant_per_s": {"rev-vdW-DF2": [4.2, 5.9, 7.0], "r²SCAN+rVV10": [1.9, 4.0, 5.4], "optB88-vdW": [4.0, 5.6, 6.8], "RPBE": [5.1, 6.5, 7.6], "range": [3.2, 2.5, 2.2], "range_without_RPBE": [2.3, 1.9, 1.6]}}, "from_the_gas": {"about": "Of an ideal gas that is trapped at every collision, and then either leaves or takes this step, on 15 sites a nm².", "collisions_per_site_and_s_at_10_Pa": [18000.0, 16000.0, 15000.0], "log10_chance_per_collision": {"rev-vdW-DF2": [-3.9, -3.5, -3.3], "r²SCAN+rVV10": [-2.9, -2.7, -2.6], "optB88-vdW": [-3.9, -3.5, -3.3], "RPBE": [-7.9, -6.8, -6.1], "range": [5.0, 4.1, 3.5], "range_without_RPBE": [1.0, 0.8, 0.7]}}}, "in_rev-vdW-DF2": {"apart": {"HF*": "no bond to the slab", "F*": "F to 2 Ir", "H*": "H to 2 Ir"}, "along_the_path": {"before": {"eV_against_the_top_on_the_structures_mesh": -0.4, "parting_F1–H2_Å": 0.95, "bonded": "no bond to the slab"}, "top": {"eV_against_the_top_on_the_structures_mesh": 0.0, "parting_F1–H2_Å": 1.29, "bonded": "F to 1 Ir; H to 1 Ir"}, "after": {"eV_against_the_top_on_the_structures_mesh": -0.7, "parting_F1–H2_Å": 3.0, "bonded": "F to 1 Ir; H to 1 Ir"}}, "at_the_top": {"bonds_to_the_slab_Å": {"F1–Ir(s)": [2.15], "H2–Ir(s)": [1.8]}, "bader_charge_e": -0.27, "bader_charges_e": {"F1": -0.59, "H2": 0.32}, "work_function_eV": {"clean": 5.81, "with_it": 6.01}, "d_band_centre_of_the_bonded_atoms_when_clean_eV": -2.02, "largest_move_of_a_slab_atom_Å": 0.08, "wavenumbers_cm-1": "993i 77 215 398 585 1034", "structure_Å": "F1 0.00 0.00 2.11; H2 0.00 -1.16 1.54; Ir(s) -0.01 0.68 0.07; Ir(s) -0.01 -2.08 0.00"}}, "notes": ["No barrier was sought between the gas and its adsorbed state."], "run_times": ["a search for a fragment's poses with the learned potential PET-MAD (82 atoms): 173 s on 16 vCPUs (AMD EPYC).", "a search for a step's saddles with the learned potential PET-MAD (82 atoms): 685 s on 16 vCPUs (AMD EPYC).", "rev-vdW-DF2 search for a saddle and its ends in our DFT code, with the learned potential PET-MAD choosing the steps, 2 runs (82 atoms): 1,051 to 1,226 s each on 16 vCPUs (Intel Xeon).", "rev-vdW-DF2 relaxation of a slab in our DFT code (80 atoms): 58 s on 16 vCPUs (Intel Xeon).", "rev-vdW-DF2 single point on a slab in our DFT code, with a search for lower electronic states, 3 runs (80 to 82 atoms): 42 to 584 s each on 16 vCPUs (AMD EPYC, Intel Xeon).", "r²SCAN+rVV10 single point on a slab in our DFT code, with a search for lower electronic states, 2 runs (80 to 82 atoms): 158 to 184 s each on 16 vCPUs (AMD EPYC).", "optB88-vdW single point on a slab in our DFT code, with a search for lower electronic states, 2 runs (80 to 82 atoms): 71 to 99 s each on 16 vCPUs (AMD EPYC, Intel Xeon).", "RPBE single point on a slab in our DFT code, with a search for lower electronic states, 2 runs (80 to 82 atoms): 60 to 84 s each on 16 vCPUs (AMD EPYC, Intel Xeon).", "searches for saddles and their ends with a learned potential, and not DFT (82 atoms): 14 s on one shared H100.", "rev-vdW-DF2 force constants of an adsorbate by finite differences in our DFT code (82 atoms): 344 s on 16 vCPUs (Intel Xeon)."]}